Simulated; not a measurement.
{"formula": "Cs2UI5Br", "space_group": "Cm", "property": "relaxed structure and formation energy", "method": {"name": "r²SCAN+U (U = 1 eV on uranium)", "program": "dft", "known_error": "On oxides and halides of Ce and uranium in our tests, it missed measured formation enthalpies by 0.04 eV per atom on average."}, "notes": ["A learned potential took the relaxation's first steps, and DFT finished it. No distortion of lower symmetry was looked for, except any that an order of spins or orbitals brings, so the crystal may be unstable against one.", "The values with spin–orbit coupling rest on a further run, with no atom moved and the spins started along c. All the others leave it out.", "The hull is built from a list of measured and predicted phases of these elements, in the same method. Most of those were relaxed by a learned potential and then loosely by DFT, which in a few left the potential's cell as it was.", "The energies of the metals with a U, and of O₂, F₂ and Cl₂, each have a shift that is fitted to measured formation enthalpies.", "A label such as Cs1 counts that element's sites, in the structure's order.", "Our list of phases has no other structure of this formula, so none was compared.", "The moments on uranium are the spins alone, without the orbital moment, which opposes the spin and is usually as large or larger. The real moments on uranium, and their order, may be quite different, or they may vanish.", "Uranium has no stable isotope, so this crystal is radioactive.", "Its gap is called direct or indirect in the zone of the magnetic cell, which is twice as large as the crystal's primitive cell and folds its bands.", "The formation energy isn't corrected for spin–orbit coupling.", "In our tests on UO₂, CeO₂ and CeF₃, the gap in r²SCAN+U was about 1 to 3 eV too narrow (against the measured gaps in Chen and Kaltsoyannis, J. Phys. Chem. C 126, 11426, 2022; Lukens et al., Chemical Science, 2023; and Itoh et al., Journal of Luminescence, 2009).", "With spin–orbit coupling a gap in r²SCAN+U is usually too narrow, so it needn't be nearer the real one than the gap without.", "r²SCAN+U can choose the wrong magnetic order, or give one to a crystal that really has none."], "caution": "Some of these results are doubtful; see the notes after them.", "values": {"formation_energy_eV_per_atom": -1.55, "energy_above_hull_meV_per_atom": 1, "band_gap_eV": 1.59, "gap_is_direct": true, "least_direct_gap_eV": 1.59, "density_g_per_cm3": 4.72, "volume_Å3_per_atom": 47.63, "magnetic_order": "antiferromagnetic", "kind_of_order_is_decided_in_this_method": false, "net_moment_μB_per_formula_unit": 0.0, "band_gap_with_spin_orbit_eV": 1.25, "dimensions_of_bonding": 3, "is_polar": true, "nearest_neighbours_Å": {"U–Br": 2.76, "U–I": 3.01, "Cs–Br": 3.81, "Cs–I": 3.96}, "neighbours": {"Cs1": "1 Br at 3.81 Å and 10 I at 4.13 to 4.29 Å", "Cs2": "10 I at 3.96 to 4.75 Å and 2 Br at 4.27 Å [CsI₁₀Br₂ cuboctahedron]", "U": "1 Br at 2.76 Å and 5 I (1 at 3.01 and 4 at 3.03 Å) [UBrI₅ octahedron]", "I1, I2 and I3": "1 U at 3.01 to 3.03 Å and 4 Cs at 3.96 to 4.75 Å", "Br": "1 U at 2.76 Å and 3 Cs (1 at 3.81 and 2 at 4.27 Å)"}, "lowest_mixture_of_other_formulas": [{"formula": "Cs2UI6", "space_group": "Fm-3m", "share_of_atoms": 0.833, "formation_energy_eV_per_atom": -1.478, "structure_is_by_analogy": true}, {"formula": "Cs2UBr6", "space_group": "I4/mmm", "share_of_atoms": 0.167, "formation_energy_eV_per_atom": -1.912, "structure_is_from": "the Materials Project"}], "energy_above_that_mixture_meV_per_atom": 1}, "structure": {"cell": {"a": 14.432, "b": 8.511, "c": 8.709, "beta": 126.74}, "sites": [["Cs", "2a", 0, 0, 0], ["Cs", "2a", 0.4969, 0, 0.4683], ["U", "2a", 0.2453, 0, 0.7228], ["I", "2a", 0.5033, 0, 0.0196], ["I", "4b", 0.2285, 0.2487, 0.9547], ["I", "4b", 0.2699, 0.2502, 0.5012], ["Br", "2a", 0.0089, 0, 0.4457]], "relaxed_in": "r²SCAN+U (U = 1 eV on uranium)", "before_relaxation": {"source": "a calculated one from the Alexandria database", "space_group": "I4mm", "cell": {"a": 8.637, "c": 11.894}, "sites": [["Cs", "4b", 0, 0.5, 0], ["U", "2a", 0, 0, 0.247], ["I", "2a", 0, 0, 0.4996], ["I", "8c", 0.2477, 0.2477, 0.2502], ["Br", "2a", 0, 0, 0.0156]]}}, "notes_on_the_results": {"notes": ["The crystal's relaxation began in space group I4mm with 9 atoms in the primitive cell, and didn't keep that symmetry.", "The formation energy is relative to bcc Cs, uranium's fitted energy, solid I₂ and solid Br₂.", "The magnetic order is undecided, since the lowest states are too close to rank with confidence. The spins lie 8.4 Å or more apart and hardly couple, so they would be paramagnetic at all but the lowest temperatures.", "The gap depends on the order: in r²SCAN+U and on the same k-points, another state, with a net moment of 2.0 μB per formula unit, has a gap that is 0.14 eV narrower.", "Occupations of the f shells' natural orbitals, out of 1 for each spin, with U = 1 eV on uranium: U, majority 1.00 × 2, 0.19, 0.17, 0.07, 0.04 × 2 and minority 0.09, 0.08 × 2, 0.03 × 2, 0.02, 0.00. These 5f orbitals are found without spin–orbit coupling, which would mix them, so the real states are combinations of them.", "The electrons with a U may settle in several states, and this is the lowest that a search found in this cell. The orbitals with a U have less symmetry than the starting structure, and the atoms were free to follow. An order of f orbitals can distort a crystal far more here than it really does."]}, "run_times": {"relaxation_and_ground_state": ["The learned potential PET-OMat, first guess at the structure, which DFT may not use (9 atoms): 10 s on 4 vCPUs (AMD EPYC).", "r²SCAN+U single point, 14 runs: from 32 s (9 atoms, 16 k-points, light settings) to 4.2 min (9 atoms, 24 k-points, spin-polarised) on 4 vCPUs (Intel Xeon), summing to 29 min.", "r²SCAN+U search for the lowest filling of the orbitals, 3 runs (spin-polarised, light settings): from 86 s (9 atoms, 2×2×2 k-mesh) to 3.0 min (9 atoms, 9 k-points) on 4 vCPUs, summing to 5.9 min.", "r²SCAN+U relaxation (9 atoms, 3×3×3 k-mesh, spin-polarised, 22 steps): 49 min on 4 vCPUs (Intel Xeon).", "r²SCAN+U relaxation, 4 runs (spin-polarised): from 3.5 min (9 atoms, 24 k-points, 8 steps) to 5.1 min (18 atoms, 54 k-points, 2 steps) on 16 vCPUs (Intel Xeon), summing to 17 min.", "r²SCAN+U single point with band energies, 3 runs (18 atoms, spin-polarised): from 69 s (8 k-points, bands at 12 k-points) to 3.8 min (54 k-points, bands at 36 k-points) on 16 vCPUs, summing to 8.5 min.", "r²SCAN+U+SOC single point with band energies (18 atoms, 8 k-points, bands at 12 k-points): 9.0 min on 16 vCPUs (Intel Xeon).", "r²SCAN+U+SOC single point with band energies (18 atoms, 8 k-points, with a search for the band edges over many further k-points): 56 min on 32 vCPUs (Intel Xeon).", "Together these used 45 vCPU-hours."]}}